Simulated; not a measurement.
{"formula": "Mg3HgS4", "space_group": "P-43m", "property": "point defect", "of": {"defect": "Cr on Mg's site"}, "method": {"name": "HSE06 supercell at one k-point, with the atoms held where r²SCAN left them after a search in PBEsol, and corrected for its size", "program": "VASP 6.6.1, with our DFT code for the band gap and the permittivities, and pydefect 0.10.1 for the correction", "known_error": "Twelve levels of V to Ni in five semiconductors, none an oxide or halide, lay 0.2 eV too near the valence band on average and up to 0.75."}, "notes": ["Only the nearest neighbours are listed, so longer bonds may be left out.", "The remaining notes are on the crystal's structure and ground state.", "The gap in r²SCAN is typically 20 to 30% too narrow, by our tests."], "caution": "Some of these results are doubtful; see the notes after them.", "structure": {"cell": {"a": 5.724}, "sites": [["Mg", "3c", 0, 0.5, 0.5], ["Hg", "1a", 0, 0, 0], ["S", "4e", 0.2587, 0.2587, 0.2587]], "relaxed_in": "r²SCAN", "starting_structure": "a calculated one, made by putting other elements into a structure from the Materials Project or the Crystallography Open Database and relaxing it with the learned potential PET-OMat"}, "values": {"host_band_gap_eV": 2.98, "stable_charges": [2, 1, 0], "further_charges_may_be_stable": true, "transition_levels": [{"charges": "+2/+1", "above_valence_band_eV": 0.36, "below_conduction_band_eV": 2.62}, {"charges": "+1/0", "above_valence_band_eV": 1.24, "below_conduction_band_eV": 1.74}]}, "ground_state": {"method": "r²SCAN", "program": "our DFT code", "energy_above_hull_meV_per_atom": 34, "magnetic_order": "none"}, "notes_on_the_results": {"notes": ["Charges from +4 to −4 were calculated, in a supercell of 48 atoms whose images lie 9.9 Å apart. There, at one mean-value k-point, away from Γ, VASP relaxed 48 defect structures with PBEsol, and then, with r²SCAN, the best at each charge that the defect held. A relaxation stops, often at its first step in the second functional, once it is predicted to gain under 4 meV more in the first or 8 meV in the second, and that gain is counted. One that runs out of steps may have up to 50 meV left. The size correction (after Kumagai and Oba) uses a static permittivity of 8.5.", "VASP then ran HSE06 on seven of the defect's structures and on the perfect cell, with the atoms held. Those are the states that were stable in r²SCAN or might become so, with any other spin that lay lowest in PBEsol but that neither of the two could hold, and the hybrid hasn't tested any other charge. The valence-band top is the perfect cell's highest level, moved by r²SCAN's step from its k-point to the true top, and the gap of 3.0 eV is HSE06's by our DFT code. These values leave out spin–orbit coupling, which narrows the ground state's gap by 0.02 eV.", "As the Fermi level rises through the gap, the defect's charge goes from +2 to +1, then 0. (+2/+1) lies 0.36 eV above the valence-band top and 2.62 eV below the conduction-band bottom. (+1/0) lies 1.24 eV above the valence-band top and 1.74 eV below the conduction-band bottom. No negative state was found to be stable in the gap (though the crossing (0/−1) lies only 0.17 eV inside the conduction band).", "Counting from the valence-band top, the study from r²SCAN's energies, in the same gap, has (+2/+1) at 0.77 eV; (+1/0) at 1.61 eV.", "At a charge of +2, with two unpaired electrons and 86% of the atoms' spin on one Cr, it has 4 S at 2.23 Å, where Mg had 4 S at 2.45 Å. At a charge of +1, with three unpaired electrons and 92% of the atoms' spin on one Cr, it has 4 S at 2.33 Å, where Mg had 4 S at 2.45 Å. At a charge of 0, with four unpaired electrons and 96% of the atoms' spin on one Cr, it has 4 S at 2.42 Å, where Mg had 4 S at 2.45 Å.", "In HSE06 some of the charge is in a band at a charge of −2, so that state is left out.", "At a charge of +4 the run of a structure that isn't among the stable ones in r²SCAN didn't finish soundly, and is left out.", "Where Cr has a partly filled d or f shell, its levels are less sure, since its structures and spins come from semilocal functionals, and a hybrid too can misplace such a shell. At a charge of +4 a state with two unpaired electrons lay lowest in PBEsol, but had some of its charge in a band. So the one that was kept, with no unpaired electrons, may be an excited state, and that charge more stable than it seems.", "HSE06 often makes so wide a gap too narrow, by a few tenths of an eV or, in the widest, by over 2 eV, so levels may lie further from one edge or both than is given, and one just inside the true gap may be missed.", "Another form of this crystal is 4 meV per atom lower, so this one may be unstable to a distortion that this supercell can't hold."]}, "run_times": {"this_property": ["Our DFT code, r²SCAN single point (8 atoms, 54 k-points): 3 s on 4 vCPUs (AMD EPYC 9R45).", "Our DFT code, HSE06 single point with band energies (8 atoms, 54 k-points, bands at 2 k-points): 20 s on 16 vCPUs (AMD EPYC).", "Our DFT code, r²SCAN single point with band energies (8 atoms, 5×5×5 k-mesh, bands at 4 k-points): 5 s on 4 vCPUs (Intel Xeon 6975P-C).", "Our DFT code, r²SCAN DFPT Γ-point phonons, permittivity and Born charges with their ground state (8 atoms, 5×5×5 k-mesh, further k-points of its own for the field's response): 23 s on 16 vCPUs (AMD EPYC).", "pydefect, finite-size charge corrections, 57 runs: 2 to 4 s each on 4 vCPUs, summing to 2.3 min.", "Its runs, timed or not, include those on the perfect crystal, and the semilocal search for the defect's structures."]}}